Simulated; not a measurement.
{"fragment": "Rh(C2H5)", "formula": "RhC2H5", "face": "RhAl(110)", "about": "Part of a network of reactions for the thermal atomic layer deposition of RhAl on itself. The slab was cut from the crystal at rev-vdW-DF2's lattice (a = 2.990 Å), and is 6.4 Å thick, with its lowest 50% of atoms held and Al and Rh outermost. In rev-vdW-DF2 it had the lowest surface energy of 8 endings of 5 low-index faces that aren't polar, each in its smallest cell, at chemical potentials midway between those of the film's equilibria with its two neighbouring solids. In rev-vdW-DF2's tests of this slab with Cl, CO and an adatom, a finer k-mesh than the energies' moved an energy of adsorption by up to 0.04 eV (2.3%), a wider cell (where the site was the same) by 0.009 eV (0.5%), and more held layers by 0.06 eV (3.7%), where the percentages are of those energies' mean size.", "method": "Plane-wave PAW DFT. rev-vdW-DF2 made the structures and vibrations, from starts that learned potentials proposed, and r²SCAN+rVV10, optB88-vdW and RPBE are single points on those structures. optB88-vdW is close kin to rev-vdW-DF2, so their agreement shows little, and RPBE has no dispersion, so it binds large fragments too weakly. A star marks what is adsorbed. Each fragment is alone in its cell on a clean face, where a film that grows is crowded and rough. Energies are electronic, with no zero-point energy unless they say so. The slab is Al32Rh32, with its lowest 32 atoms held, in a cell of 1.01 nm² by 25 Å, with a dipole correction. Its k-mesh is 2×2 shifted for structures and 3×3 for energies, which are extrapolated from a Gaussian smearing of 0.2 eV. Each energy had a search for lower electronic states. rev-vdW-DF2's also tested for a magnet, and the other methods have spin only where it found one. Free molecules and solids were relaxed in rev-vdW-DF2 too, in cells and meshes of their own, and each method has one cutoff for them and the slab. Atoms count as bonded within 1.22 times the sum of their covalent radii plus 0.1 Å, and hollows of different stacking aren't told apart. Wavenumbers are with the slab held still, so by the reduced mass the stretch of a bond to one of its atoms is too low, by up to about half where that atom is much the lighter.", "search": "The learned potential PET-MAD relaxed 112 starts, which were made by docking it at random sites. It then tried 64 changes to the lowest. Another learned potential relaxed 144 more starts. DFT relaxed 5 of the proposed structures.", "known_errors": ["Against 9 binding energies of H, O and small molecules on Ru, Rh and Ir, derived from measurements, the mean absolute error was 0.33 eV (29% of the mean size) in rev-vdW-DF2, 0.49 (43%) in r²SCAN+rVV10, 0.33 (29%) in optB88-vdW and 0.29 (25%) in RPBE. In rev-vdW-DF2, all of them were too strong. RPBE's error is mostly that of NH₃ and two alkanes, which it binds too weakly or not at all. In rev-vdW-DF2, 7 differences between them of over 0.2 eV (0.61 on average) were 25% off, and 100% had the right sign. So rev-vdW-DF2 missed our pass mark (0.2 eV and 25%, with differences under 50% off and 85% right in sign). Trends between faces are barely tested. No measured case had a halogen, a precursor or a large ligand, or was on Mo or a compound.", "In all 26 whole reactions that were checked against tabulated enthalpies (of metal halides, carbonyls and RuO₄), all four methods put the way from the gaseous precursor to the film too far uphill, by a mean 1.6 to 1.9 eV a molecule (47% to 57% of the mean size). Their spread doesn't show this error, and how it's shared among the steps is unknown.", "A random 75 early fragments were searched again, about three times as hard and from another seed. In rev-vdW-DF2 that found a state over 0.1 eV lower (3% of a mean formation energy) in 6 of them, by at most 0.8 eV. The larger ones among them had had about 50 to 65 starts on PET-MAD, where later ones have 112."], "first_starts_that_became_something_else_on_PET-MAD": {"RhH(C2H4)*": 1, "Rh* + C2H5*": 1}, "formation_energy_eV": {"reaction": "Rh(solid) + 2 CH4(g) → Rh(C2H5)* + 1.5 H2(g)", "rev-vdW-DF2": 1.86, "r²SCAN+rVV10": 1.92, "optB88-vdW": 1.79, "RPBE": 2.22, "range": "0.43 eV, 22% of their mean size (0.13 eV without RPBE)", "signs": "agree"}, "in_rev-vdW-DF2": {"bonded": "Rh to 2 Al and 2 Rh", "bonds_to_the_slab_Å": {"Rh1–Al(s)": [2.36, 2.36], "Rh1–Rh(s)": [2.62, 2.9]}, "own_bonds_Å": {"Rh1–C2": 2.04, "C2–H3": 1.09, "C2–H4": 1.09, "Rh1–C5": 2.36, "C2–C5": 1.5, "C5–H6": 1.1, "Rh1–H7": 1.9, "C5–H7": 1.18, "C5–H8": 1.1}, "bader_charge_e": -0.79, "bader_charges_e": {"Rh1": -0.78, "C2": -0.12, "H3": 0.03, "H4": 0.03, "C5": -0.04, "H6": 0.04, "H7": -0.0, "H8": 0.04}, "work_function_eV": {"clean": 5.05, "with_it": 4.38}, "d_band_centre_of_the_bonded_atoms_when_clean_eV": -1.61, "largest_move_of_a_slab_atom_Å": 0.19, "wavenumbers_cm-1": "47 53 88 89 149 170 283 287 485 613 827 859 1019 1027 1116 1307 1398 1421 1502 2193 2978 3006 3045 3083", "poses_and_their_eV_above_it_on_the_structures_mesh": [["Rh to 2 Al and 2 Rh", 0.0], ["Rh to 2 Al and 2 Rh", 0.06]], "structure_Å": "Rh1 0.00 0.00 1.62; C2 0.43 -0.30 3.60; H3 1.40 0.15 3.86; H4 0.36 -1.36 3.86; C5 -0.79 0.54 3.78; H6 -1.63 0.02 4.25; H7 -1.26 0.87 2.75; H8 -0.60 1.51 4.26; Al(s) 0.81 1.48 -0.03; Al(s) -1.13 -1.26 -0.03; Rh(s) -1.87 1.32 -0.16; Rh(s) 1.58 -1.12 -0.14"}, "run_times": ["a search for a fragment's poses with the learned potential PET-MAD (72 atoms): 276 s on 16 vCPUs (Intel Xeon).", "relaxations with a learned potential, and not DFT (72 atoms): 30 s on one shared H100.", "rev-vdW-DF2 relaxation of a slab, 6 runs (64 to 72 atoms): 21 to 621 s each on 16 vCPUs (AMD EPYC, Intel Xeon).", "rev-vdW-DF2 single point on a slab, with a search for lower electronic states, 3 runs (64 to 72 atoms): 12 to 542 s each on 16 vCPUs (AMD EPYC, Intel Xeon).", "r²SCAN+rVV10 single point on a slab, with a search for lower electronic states, 2 runs (64 to 72 atoms): 72 to 284 s each on 16 vCPUs (AMD EPYC, Intel Xeon).", "optB88-vdW single point on a slab, with a search for lower electronic states, 2 runs (64 to 72 atoms): 21 to 60 s each on 16 vCPUs (AMD EPYC).", "RPBE single point on a slab, with a search for lower electronic states, 2 runs (64 to 72 atoms): 18 to 37 s each on 16 vCPUs (AMD EPYC).", "rev-vdW-DF2 force constants of an adsorbate by finite differences in the DFT code, 2 runs (72 atoms): 283 to 503 s each on 16 vCPUs (AMD EPYC, Intel Xeon)."]}